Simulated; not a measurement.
{"formula": "MnAgAu2", "space_group": "I-4m2", "property": "Mössbauer parameters", "of": {"nucleus": "197Au"}, "method": {"name": "r²SCAN", "program": "dft", "known_error": "Those of linear gold(I) were 11 to 38% too small, and those of square-planar gold(III) up to 1.9 mm/s off, most of all where the measured one is near zero. These runs use the DFT code's usual PAW data, as the ground state did."}, "notes": ["The hyperfine field rests on the calculated magnetic order, leaves out its orbital and dipolar parts, which can be as large, and isn't given as a value. It has hardly been tested at this nucleus, and may be several times off.", "Spin–orbit coupling is left out, which can move the gradients at and beside Au. In our tests it moved some heavy elements' by next to nothing, and Bi's in Bi₂Se₃ by over half.", "The gradients are those of the magnetic state, whose order, uneven filling of the orbitals or slight distortion can give a site a gradient or an asymmetry that the structure's symmetry forbids.", "A range runs over a site's atoms, which the magnetic state makes differ.", "The remaining notes are on the crystal's structure and ground state.", "A non-collinear magnetic order, of which none was calculated, may be lower.", "r²SCAN can give a metal moments that are too large, or that the real one lacks, and can choose the wrong order."], "caution": "The crystal's structure or ground state is in some doubt; see the notes after the results.", "structure": {"cell": {"a": 4.04, "c": 8.292}, "sites": [["Mn", "2a", 0, 0, 0], ["Ag", "2c", 0, 0.5, 0.25], ["Au", "2b", 0, 0, 0.5], ["Au", "2d", 0, 0.5, 0.75]], "relaxed_in": "r²SCAN", "starting_structure": "a calculated one from the Alexandria database"}, "values": {"sites": {"Au1": {"isomer_shift_mm_per_s": null, "quadrupole_splitting_mm_per_s": {"from": -0.8, "to": -0.78}, "Vzz_1e21_V_per_m2": {"from": -7.38, "to": -7.06}, "asymmetry": {"from": 0.4, "to": 0.46}, "contact_hyperfine_field_T": null}, "Au2": {"isomer_shift_mm_per_s": null, "quadrupole_splitting_mm_per_s": {"from": -0.51, "to": -0.31}, "Vzz_1e21_V_per_m2": {"from": -4.77, "to": -2.85}, "asymmetry": {"from": 0.2, "to": 0.35}, "contact_hyperfine_field_T": null}}}, "ground_state": {"method": "r²SCAN", "program": "dft", "energy_above_hull_meV_per_atom": 48, "magnetic_order": "antiferromagnetic"}, "notes_on_the_results": {"notes": ["The parameters are for atoms at rest. Velocities are for the γ ray of 77.3 keV. The splitting has the sign of eQVzz, for the ground level's tabulated quadrupole moment Q of +547 mb (Stone, IAEA, INDC(NDS)-0833, 2021). A site's number counts its element's sites in the structure's order.", "At Au1 the isomer shift comes out as +1.86 to +1.91 mm/s.", "At Au1 the calculation gives a contact hyperfine field of size 7.8 to 98.1 T.", "At Au2 the isomer shift comes out as +1.77 to +1.81 mm/s.", "At Au2 the calculation gives a contact hyperfine field of size 49.5 to 92.5 T.", "By Löwdin's projections in the DFT code, Au1's d orbitals hold 9.76 electrons, and dxy + dx²−y² − (dxz + dyz)/2 − dz² is −0.01, with z along the axis of Vzz; Au2's d orbitals hold 9.75 electrons, and dxy + dx²−y² − (dxz + dyz)/2 − dz² is +0.01, with z along the axis of Vzz. These counts move charge from anions to cations, so they compare only between sites with like neighbours, and to about 0.03 electron. A positive imbalance makes Vzz more positive, but uneven p orbitals, which aren't counted, often outweigh it.", "The isomer shift is against a source in Pt, from the density at the nucleus by a straight line that is fitted to the measured shifts of 12 sites. It misses those by nearly a fifth of their range, so the shift isn't given as a value.", "The remaining notes are on the crystal's structure and ground state.", "In its magnetic order, a distortion strains the crystal by up to 0.3%, which is averaged out in the structure that is given."]}, "run_times": {"this_property": ["r²SCAN single point with electric field gradients (16 atoms, 768 k-points, spin-polarised): 7.3 min on 16 vCPUs (Intel Xeon).", "r²SCAN single point with electric field gradients on a coarser k-mesh as a check (16 atoms, 400 k-points, spin-polarised): 64 s on 16 vCPUs (Intel Xeon).", "r²SCAN single point (16 atoms, 1,152 k-points, spin-polarised): 11 min on 16 vCPUs (AMD EPYC).", "Together these used 5.3 vCPU-hours."]}}